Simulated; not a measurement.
{"formula": "Zr6NbAu5", "space_group": "Cmmm", "property": "plasma frequency and Fermi velocity", "method": {"name": "r²SCAN", "program": "The DFT code and BoltzTraP2 26.3.1", "known_error": "In our tests on 28 metals, its plasma frequencies missed the measured ones by 13% in the median and were mostly too high, most of all in the magnets Fe and FeSn, at 1.7 and 2.6 times the measured."}, "notes": ["BoltzTraP2 interpolated the bands from 1050 irreducible k-points. The sums over the Fermi surface are at 300 K, without spin–orbit coupling. The plasma frequency is Drude's, unscreened. All electrons are taken to have one mean free path λ, which isn't calculated. Correlations that make electrons heavier are left out."], "structure": {"cell": {"a": 4.946, "b": 14.782, "c": 6.536}, "sites": [["Zr", "4k", 0, 0, 0.2533], ["Zr", "8n", 0, 0.3334, 0.2445], ["Nb", "2b", 0.5, 0, 0], ["Au", "2c", 0.5, 0, 0.5], ["Au", "4i", 0, 0.1552, 0], ["Au", "4j", 0, 0.1682, 0.5]], "relaxed_in": "r²SCAN", "starting_structure": "a calculated one from the Alexandria database"}, "values": {"plasma_frequency_eV": 3.56, "rms_fermi_velocity_1e5_m_per_s": 3.24, "resistivity_times_mean_free_path_1e-16_ohm_m2": 13.5, "lowest_plasma_frequency_eV": 3.26, "highest_plasma_frequency_eV": 4.05, "resistivity_times_mean_free_path_along_best_axis_1e-16_ohm_m2": 10.7, "resistivity_times_mean_free_path_along_worst_axis_1e-16_ohm_m2": 15.7}, "ground_state": {"method": "r²SCAN", "program": "dft", "energy_above_hull_meV_per_atom": 80, "magnetic_order": "none"}, "notes_on_the_results": {"notes": ["The plasma frequency is 4.05 eV along c, 3.30 along a and 3.26 along b, with a root mean square of 3.56. On their own k-mesh, these sums have 0.92 states per eV and atom at the Fermi level.", "The resistivity times λ is 10.7 × 10⁻¹⁶ Ω m² along c, 15.3 along a and 15.7 along b, with a harmonic mean of 13.5."]}, "run_times": {"this_property": ["r²SCAN single point with band energies, 7 runs (12 atoms, 200 k-points): from 6 s (bands at 70 k-points) to 33 s (bands at 1,050 k-points) on 16 vCPUs (AMD EPYC), summing to 2.2 min.", "BoltzTraP2, band interpolation and Boltzmann transport, 4 runs (12 atoms, 10 bands): from 3 s (70 irreducible k-points) to 9 s (1,050 irreducible k-points) on 4 vCPUs (AMD EPYC), summing to 18 s.", "Together these used 36 vCPU-minutes."]}}